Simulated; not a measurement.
{"fragment": "CH3CHCH", "formula": "C3H5", "face": "NiAl(110)", "about": "Part of a network of reactions for the thermal atomic layer deposition of NiAl on itself. The slab was cut from the crystal at rev-vdW-DF2's lattice (a = 2.881 Å), and is 6.2 Å thick, with its lowest 50% of atoms held and Al and Ni outermost. In rev-vdW-DF2 it had the lowest surface energy of 8 endings of 5 low-index faces that aren't polar, each in its smallest cell, at chemical potentials midway between those of the film's equilibria with its two neighbouring solids. In rev-vdW-DF2's tests of this slab with Cl, CO and an adatom, a finer k-mesh than the energies' moved an energy of adsorption by up to 0.02 eV (1.2%), a wider cell (where the site was the same) by 0.01 eV (1.1%), and more held layers by 0.04 eV (2.9%), where the percentages are of those energies' mean size.", "method": "Plane-wave PAW DFT. rev-vdW-DF2 made the structures and vibrations, from starts that learned potentials proposed, and r²SCAN+rVV10, optB88-vdW and RPBE are single points on those structures. optB88-vdW is close kin to rev-vdW-DF2, so their agreement shows little, and RPBE has no dispersion, so it binds large fragments too weakly. A star marks what is adsorbed. Each fragment is alone in its cell on a clean face, where a film that grows is crowded and rough. Energies are electronic, with no zero-point energy unless they say so. The slab is Al32Ni32, with its lowest 32 atoms held, in a cell of 0.94 nm² by 22.5 Å, with a dipole correction. Its k-mesh is 2×2 shifted for structures and 3×3 for energies, which are extrapolated from a Gaussian smearing of 0.2 eV. Each energy had a search for lower electronic states. rev-vdW-DF2's also tested for a magnet, and the other methods have spin only where it found one. Free molecules and solids were relaxed in rev-vdW-DF2 too, in cells and meshes of their own, and each method has one cutoff for them and the slab. Atoms count as bonded within 1.22 times the sum of their covalent radii plus 0.1 Å, and hollows of different stacking aren't told apart. Wavenumbers are with the slab held still, so by the reduced mass the stretch of a bond to one of its atoms is too low, by up to about half where that atom is much the lighter.", "search": "The learned potential PET-MAD relaxed 112 starts, which were made by docking it at random sites. It then tried 64 changes to the lowest. Another learned potential relaxed 144 more starts. DFT relaxed 5 of the proposed structures.", "known_errors": ["Against 9 binding energies of H, O and small molecules on Ru, Rh and Ir, derived from measurements, the mean absolute error was 0.33 eV (29% of the mean size) in rev-vdW-DF2, 0.49 (43%) in r²SCAN+rVV10, 0.33 (29%) in optB88-vdW and 0.29 (25%) in RPBE. In rev-vdW-DF2, all of them were too strong. RPBE's error is mostly that of NH₃ and two alkanes, which it binds too weakly or not at all. In rev-vdW-DF2, 7 differences between them of over 0.2 eV (0.61 on average) were 25% off, and 100% had the right sign. So rev-vdW-DF2 missed our pass mark (0.2 eV and 25%, with differences under 50% off and 85% right in sign). Trends between faces are barely tested. No measured case had a halogen, a precursor or a large ligand, or was on Mo or a compound.", "A random 75 early fragments were searched again, about three times as hard and from another seed. In rev-vdW-DF2 that found a state over 0.1 eV lower (3% of a mean formation energy) in 6 of them, by at most 0.8 eV. The larger ones among them had had about 50 to 65 starts on PET-MAD, where later ones have 112."], "formation_energy_eV": {"reaction": "3 CH4(g) → CH3CHCH* + 3.5 H2(g)", "rev-vdW-DF2": 2.81, "r²SCAN+rVV10": 2.98, "optB88-vdW": 2.81, "RPBE": 3.87, "range": "1.06 eV, 34% of their mean size (0.17 eV without RPBE)", "signs": "agree"}, "in_rev-vdW-DF2": {"bonded": "C to 1 Al and 2 Ni; C to 1 Ni", "bonds_to_the_slab_Å": {"C1–Al(s)": [1.98], "C1–Ni(s)": [2.11, 2.23], "C3–Ni(s)": [2.16]}, "own_bonds_Å": {"C1–H2": 1.14, "C1–C3": 1.41, "C3–H4": 1.1, "C3–C5": 1.5, "C5–H6": 1.1, "C5–H7": 1.1, "C5–H8": 1.1}, "bader_charge_e": -0.86, "bader_charges_e": {"C1": -0.82, "H2": -0.01, "C3": -0.08, "H4": 0.01, "C5": 0.03, "H6": -0.01, "H7": 0.02, "H8": 0.01}, "work_function_eV": {"clean": 4.89, "with_it": 4.36}, "d_band_centre_of_the_bonded_atoms_when_clean_eV": -1.53, "largest_move_of_a_slab_atom_Å": 0.19, "wavenumbers_cm-1": "62 112 185 222 270 294 382 563 765 811 916 992 1035 1213 1245 1352 1390 1414 1444 2530 2912 2971 2987 3003", "poses_and_their_eV_above_it_on_the_structures_mesh": [["C to 1 Al and 2 Ni; C to 1 Ni", 0.0], ["C to 1 Al and 1 Ni; C to 1 Ni", 0.06], ["C to 1 Al and 2 Ni; C to 1 Ni", 0.14], ["C to 1 Al and 2 Ni", 0.23], ["C to 1 Al and 2 Ni; H to 1 Ni", 0.35]], "structure_Å": "C1 0.00 0.00 1.34; H2 1.02 0.40 1.64; C3 -0.33 -1.14 2.09; H4 -1.39 -1.34 2.28; C5 0.59 -1.79 3.09; H6 1.65 -1.64 2.83; H7 0.42 -1.35 4.09; H8 0.41 -2.87 3.17; Al(s) -1.20 0.93 0.07; Ni(s) 1.49 0.82 -0.11; Ni(s) -0.18 -1.60 -0.02"}, "run_times": ["a search for a fragment's poses with the learned potential PET-MAD (72 atoms): 235 s on 16 vCPUs (AMD EPYC).", "relaxations with a learned potential, and not DFT (72 atoms): 19 s on one shared H100.", "rev-vdW-DF2 relaxation of a slab, 6 runs (64 to 72 atoms): 23 to 71 s each on 16 vCPUs (AMD EPYC).", "rev-vdW-DF2 single point on a slab, with a search for lower electronic states, 4 runs (64 to 72 atoms): 11 to 207 s each on 16 vCPUs (AMD EPYC).", "r²SCAN+rVV10 single point on a slab, with a search for lower electronic states, 2 runs (64 to 72 atoms): 71 to 74 s each on 16 vCPUs (AMD EPYC).", "optB88-vdW single point on a slab, with a search for lower electronic states, 2 runs (64 to 72 atoms): 18 to 32 s each on 16 vCPUs (AMD EPYC).", "RPBE single point on a slab, with a search for lower electronic states, 2 runs (64 to 72 atoms): 17 to 21 s each on 16 vCPUs (AMD EPYC).", "rev-vdW-DF2 force constants of an adsorbate by finite differences in the DFT code, 2 runs (72 atoms): 179 to 188 s each on 16 vCPUs (AMD EPYC)."]}